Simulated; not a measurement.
{"formula": "La2Cu2O2TeS", "space_group": "P4mm", "property": "refractive index and optical absorption", "method": {"name": "r²SCAN by independent particles, moved to HSE06's gap, without excitons, local fields, phonons or spin–orbit coupling", "program": "dft", "known_error": "In our tests on 54 crystals with direct gaps over 1.2 eV, it missed the refractive index measured below the gap by 3% on average, while Abbe numbers were about a quarter too high, and absorption near the edge was often only half the measured."}, "notes": ["If p, d or f levels of Te form a band edge, spin–orbit coupling mixes them, which can brighten a weak or forbidden transition, though not one that parity forbids, and can shrink the spread between polarisations. r²SCAN misplaces the f levels of La, so the transitions from or to them are unreliable.", "The onsets share the error of HSE06's gap. In our tests on 80 compounds of Cu or Ag, HSE06 missed the measured gap by 0.35 eV on average, and was usually too narrow.", "The remaining notes are on the crystal's structure and ground state.", "r²SCAN puts Cu's and Ag's filled d levels too high, so such a compound's gap is typically 0.6 to 1.1 eV too narrow, and can close.", "With spin–orbit coupling a gap in r²SCAN is usually too narrow, so it needn't be nearer the real one than the gap without."], "caution": "Some of these results are doubtful; see the notes after them.", "values": {"refractive_index_at_long_wavelengths": 2.63, "electronic_permittivity": 6.9, "refractive_index_at_589_nm": 2.84, "refractive_index_at_589_nm_by_polarisation": {"across c": 2.89, "along c": 2.75}, "birefringence_at_long_wavelengths": 0.081, "birefringence_at_589_nm": 0.14, "abbe_number": null, "onset_of_direct_absorption_at_1_per_μm_eV": 2.44, "onset_above_band_gap_eV": 0.14, "onset_of_direct_absorption_at_10_per_μm_eV": 3.25, "direct_absorption_at_589_nm_per_μm": 0, "efficiency_of_an_ideal_solar_cell_0.5_μm_thick_by_direct_absorption_percent": 12.7}, "structure": {"cell": {"a": 4.075, "c": 9.011}, "sites": [["La", "1a", 0, 0, 0], ["La", "1b", 0.5, 0.5, 0.2725], ["Cu", "2c", 0.5, 0, 0.6798], ["O", "2c", 0.5, 0, 0.1371], ["Te", "1a", 0, 0, 0.488], ["S", "1b", 0.5, 0.5, 0.8194]], "relaxed_in": "r²SCAN", "starting_structure": "a calculated one from the Open Quantum Materials Database"}, "ground_state": {"method": "r²SCAN", "program": "dft", "energy_above_hull_meV_per_atom": 25, "magnetic_order": "none"}, "notes_on_the_results": {"notes": ["Every transition is moved up by 0.71 eV, which makes the least direct gap 2.30 eV, as in HSE06. That is also its band gap.", "The transition across r²SCAN's least direct gap, at Γ, is forbidden or nearly so: its Kane energy 2|p|²/m is under 0.01 eV. The first transition at that point whose mean Kane energy is 1 eV or more lies 0.76 eV higher.", "Some polarisation reaches 1 per μm at 2.42 eV, and at 3.06 eV all of them do, a spread of 0.64 eV. By axis, it is first reached at 2.42 eV across c and 3.06 eV along c.", "Up to 9 eV, the mean ε₂, smoothed, has peaks of 9.8 at 4.0 eV and 10 at 7.4 eV.", "The mean index rises by 0.2143 from 656 to 486 nm, for an Abbe number of 8.6, which doesn't count, since the crystal absorbs at or near those wavelengths.", "Sunlight (AM1.5G) offers 8.9 mA/cm² above the band gap of 2.30 eV, of which a film 500 nm thick on a mirror, with no reflection at its front, absorbs 6.9. With only the radiative loss of a perfect absorber with that gap, a film's efficiency would be 12.7%.", "Spin–orbit coupling, which is left out, narrows the least direct gap by 0.18 eV, and may move the onsets by as much."]}, "run_times": {"this_property": ["HSE06 single point with band energies (8 atoms, 64 k-points, bands at 1 k-point): 24 s on 16 vCPUs (AMD EPYC).", "r²SCAN single point with independent-particle optics, 2 runs (8 atoms, 100 k-points): 14 s (1 k-point for the optics, 38 empty bands) and 2.2 min (54 empty bands) on 4 vCPUs (AMD EPYC).", "Together these used 16 vCPU-minutes."]}}